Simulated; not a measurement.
{"formula": "CeSn3", "space_group": "Pm-3m", "property": "the elastic constants, and the bulk, shear and Young's moduli", "method": {"name": "small strains, starting from the crystal as relaxed in revPBE", "program": "our DFT code", "run_in": "revPBE", "as_run": ["Our DFT code strained the relaxed crystal, in revPBE."], "in_general": "The cell is strained slightly along each independent direction, its atoms are relaxed, and the elastic constants are read from the stresses, in the ground state's own method and magnetic order. The moduli are Hill's means for a dense polycrystal at 0 K. They say how a perfect crystal gives at first, and nothing of when it yields or breaks. Our DFT code, VASP or ABINIT gives the forces and stresses, and our own scripts fit the constants to them. Outside our DFT code they also relax the atoms, and they correct VASP's stress for its cutoff."}, "notes": ["Our DFT code strained the relaxed crystal, in revPBE."], "structure": {"cell": {"a": 4.756}, "sites": [["Ce", "1a", 0, 0, 0], ["Sn", "3c", 0, 0.5, 0.5]], "relaxed_in": "revPBE", "starting_structure": "a measured one from the Crystallography Open Database"}, "values": {"bulk_modulus_in_GPa": 55, "shear_modulus_in_GPa": 30, "Young's_modulus_in_GPa": 77}, "notes_on_the_results": {"notes": ["Elastic constants in GPa (atoms relaxed under strains of about 2%): C₁₁ = 82.3, C₁₂ = 41.4, C₄₄ = 39.4.", "A polycrystal, by Hill's mean: bulk modulus 55.0 GPa, shear modulus 30.3 GPa, Young's modulus 76.8 GPa, Poisson's ratio 0.27."]}, "run_times": {"this_calculation": ["Our DFT code, revPBE relaxation in a fixed cell for the elastic constants, 3 runs (8 atoms, 10×10×10 k-mesh, spin-polarised, 1 step): 19 to 31 s each on 16 vCPUs, summing to 80 s."]}}